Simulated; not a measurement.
{"formula": "Zr2SeS3", "space_group": "C2/m", "property": "point defect", "of": {"defect": "Nb on Zr's site", "site": ["Zr", "4i", 0.2457, 0, 0.1206]}, "method": {"name": "HSE06 supercell at one k-point, with the atoms held where r²SCAN+rVV10 left them after a search in PBEsol, and corrected for its size", "program": "VASP 6.6.1, with our DFT code for the band gap and the permittivities, our DFT code for the step to the valence-band top, and pydefect 0.10.1 for the correction", "known_error": "Twenty donors' levels were 0.13 eV from measured ones on average, but the eight deeper than 0.1 eV were 0.3 off and the worst 1.2. Any check of this hybrid's levels against measurement, here or in the notes, used r²SCAN's step from the supercell's highest filled level to the valence-band top. None was repeated with the hybrid's own step, which is used here. That step is calculated in our DFT code, and is taken to be the same in VASP."}, "notes": ["Charges from +1 to −3 were calculated, in a supercell of 48 atoms whose images lie 9.8 Å apart. There, at one mean-value k-point, away from Γ, VASP relaxed 21 defect structures with PBEsol, and then, with r²SCAN+rVV10, the best at each charge that the defect held. A relaxation stops, often at its first step in the second functional, once it is predicted to gain under 4 meV more in the first or 8 meV in the second, and that gain is counted. One that runs out of steps may have up to 50 meV left. The size correction (after Kumagai and Oba) uses a static permittivity of 5 to 46 by axis. Of two sites it is on the one that is lowest at a charge of +1, by 0.07 eV in PBEsol. Its other charges were started only there, and on another site its levels may differ.", "Where Nb has a partly filled d or f shell, its levels are less sure, since its structures and spins come from semilocal functionals, and a hybrid too can misplace such a shell.", "Each charge's spin was chosen at a k-point that splits degenerate levels, and in PBEsol unless another came close there, so a higher one may be the true one. Only the nearest neighbours are listed, so longer bonds may be left out."], "caution": "The crystal's structure or ground state is in some doubt; see the notes after the results.", "structure": {"cell": {"a": 16.075, "b": 3.707, "c": 12.832, "beta": 130.54}, "sites": [["Zr", "4i", 0.2457, 0, 0.1206], ["Zr", "4i", 0.2528, 0, 0.626], ["Se", "4i", 0.1209, 0, 0.6865], ["S", "4i", 0.1314, 0, 0.1949], ["S", "4i", 0.3677, 0, 0.0549], ["S", "4i", 0.3662, 0, 0.5518]], "relaxed_in": "r²SCAN+rVV10", "starting_structure": "a calculated one from the Alexandria database"}, "values": {"host_band_gap_eV": 1.34, "stable_charges": [1, 0, -1], "transition_levels": [{"charges": "+1/0", "above_valence_band_eV": 0.86, "below_conduction_band_eV": 0.48}, {"charges": "0/-1", "above_valence_band_eV": 1.23, "below_conduction_band_eV": 0.12}]}, "ground_state": {"method": "r²SCAN+rVV10", "program": "our DFT code", "energy_above_hull_meV_per_atom": 10, "magnetic_order": "none"}, "notes_on_the_results": {"notes": ["VASP then ran HSE06 on five of the defect's structures and on the perfect cell, with the atoms held. Those are the states that were stable in r²SCAN or might become so, with any other spin that lay lowest in PBEsol but that neither of the two could hold, and the hybrid hasn't tested any other charge. The valence-band top is the perfect cell's highest level, moved by HSE06's own step from its k-point to the true top, and the gap of 1.3 eV is HSE06's by our DFT code. The step from the perfect cell's highest filled level to the valence-band top is 0.12 eV, by two HSE06 runs in our DFT code on r²SCAN+rVV10's structures: the perfect supercell at its one k-point, and the crystal's own cell on a k-mesh. Having only one k-point shifts that level, usually downwards through the exact exchange, and counting the step from it cancels that error.", "As the Fermi level rises through the gap, the defect's charge goes from +1 to 0, then −1. (+1/0) lies 0.86 eV above the valence-band top and 0.48 eV below the conduction-band bottom. (0/−1) lies 1.23 eV above the valence-band top and 0.12 eV below the conduction-band bottom.", "Counting from the valence-band top, the study from r²SCAN+rVV10's energies, in the same gap, has (+1/0) at 0.92 eV; (0/−1) at 1.17 eV.", "At a charge of +1, it has 4 S at 2.44 to 2.55 Å and 2 Se at 2.61 Å, where Zr had 4 S at 2.55 to 2.59 Å and 2 Se at 2.69 Å. At a charge of 0, with one unpaired electron and 77% of the atoms' spin on one Nb, it has 4 S at 2.46 to 2.53 Å and 2 Se at 2.63 Å, where Zr had 4 S at 2.55 to 2.59 Å and 2 Se at 2.69 Å. At a charge of −1, with two unpaired electrons and 73% of the atoms' spin on one Nb, it has 4 S at 2.53 to 2.57 Å and 2 Se at 2.65 to 2.68 Å, where Zr had 4 S at 2.55 to 2.59 Å and 2 Se at 2.69 Å.", "The remaining notes are on the crystal's structure and ground state.", "At its size, the gap in r²SCAN+rVV10 is typically 20 to 40% too narrow, by our tests, and can be under half the real one."]}, "run_times": {"this_property": ["Our DFT code, r²SCAN single point, 2 runs (12 atoms): 14 s (36 k-points) and 24 s (135 k-points) on 4 vCPUs (AMD EPYC).", "Our DFT code, r²SCAN single point with band energies, 2 runs (12 atoms, 80 k-points): 9 s (bands at 69 k-points) and 15 s (bands at 157 k-points) on 16 vCPUs (AMD EPYC).", "Our DFT code, HSE06 single point with band energies (12 atoms, 60 k-points, bands at 4 k-points): 2.8 min on 16 vCPUs (AMD EPYC).", "Our DFT code, r²SCAN single point with band energies (12 atoms, 81 k-points, bands at 4 k-points): 12 s on 4 vCPUs (AMD EPYC).", "Our DFT code, r²SCAN DFPT Γ-point phonons, permittivity and Born charges with their ground state (12 atoms, 80 k-points, 320-point k-mesh for the density and further k-points of its own for the field's response): 2.5 min on 16 vCPUs (AMD EPYC).", "pydefect, finite-size charge corrections, 31 runs: 2 to 4 s each on 4 vCPUs (AMD EPYC), summing to 86 s.", "Our DFT code, HSE06 single point of the perfect supercell for the step to the valence-band top (48 atoms, 1 k-point): 21 s on 16 vCPUs (Intel Xeon).", "Our DFT code, HSE06 single point with band edges for the step to the valence-band top (12 atoms, 63 k-points): 23 s on 16 vCPUs (Intel Xeon).", "Its runs, timed or not, include those on the perfect crystal, and the semilocal search for the defect's structures."]}}